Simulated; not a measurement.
{"formula": "K3Y2ScS6", "space_group": "C2/m", "property": "effective masses", "method": {"name": "r²SCAN+rVV10 without spin–orbit coupling or phonons, as the bare bands' conductivity masses, averaged over each edge's carriers at 300 K", "program": "The DFT code and BoltzTraP2 26.3.1", "known_error": "In our tests against HSE06 with spin–orbit coupling, r²SCAN's mean masses were 8% off for the electrons of 12 semiconductors and 13% off for the holes of nine, which were mostly too light."}, "notes": ["A carrier's mass is the harmonic mean over directions.", "The distance to the next band is the least at one k-point, among the states within 0.1 eV of the edge.", "Coordinates of k are in the reciprocal axes of the conventional cell.", "The remaining notes are on the crystal's structure and ground state.", "The gap in r²SCAN+rVV10 is typically 20 to 30% too narrow, by our tests."], "values": {"electron_mass_mₑ": 0.66, "electron_masses_by_direction_mₑ": {"along b": 0.57, "at 5° from a": 0.61, "at 5° from the normal to the ab plane": 0.88}, "electron_density_of_states_mass_mₑ": 1.5, "effective_density_of_conduction_states_at_300_K_per_cm3": 4.7e+19, "conduction_bottom_at": "zone-boundary point k = (0, 1, 0)", "distance_to_the_next_conduction_band_eV": 0.29, "hole_mass_mₑ": 0.85, "hole_masses_by_direction_mₑ": {"along a": 0.61, "along b": 0.61, "normal to the ab plane": 4.0}, "hole_density_of_states_mass_mₑ": 1.6, "effective_density_of_valence_states_at_300_K_per_cm3": 5.2e+19, "valence_top_at": "Γ", "distance_to_the_next_valence_band_eV": 0.0}, "structure": {"cell": {"a": 6.85, "b": 11.867, "c": 7.606, "beta": 107.5}, "sites": [["K", "2a", 0, 0, 0], ["K", "4g", 0, 0.3313, 0], ["Y", "4h", 0, 0.1664, 0.5], ["Sc", "2d", 0, 0.5, 0.5], ["S", "4i", 0.2461, 0, 0.7012], ["S", "8j", 0.2275, 0.3394, 0.7007]], "relaxed_in": "r²SCAN+rVV10", "starting_structure": "a calculated one from the Alexandria database"}, "ground_state": {"method": "r²SCAN+rVV10", "program": "dft", "energy_above_hull_meV_per_atom": 8, "magnetic_order": "none"}, "notes_on_the_results": {"notes": ["Two bands meet at the valence top, to within 5 meV."]}, "run_times": {"this_property": ["r²SCAN+rVV10 single point with band energies, 6 runs (12 atoms, 40 k-points): from 8 s (bands at 55 k-points) to 23 s (bands at 320 k-points) on 16 vCPUs (Intel Xeon), summing to 92 s.", "BoltzTraP2, band interpolation and Boltzmann transport (12 atoms, 6 bands, 702 irreducible k-points): 26 s on 4 vCPUs (AMD EPYC).", "Together these used 26 vCPU-minutes."]}}